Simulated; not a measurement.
{"formula": "CdCr2Se4", "space_group": "Fd-3m", "property": "the elastic constants, and the bulk, shear and Young's moduli", "method": {"name": "small strains, starting from the crystal as relaxed in PBE+D3", "program": "our DFT code", "run_in": "PBE+D3", "as_run": ["Our DFT code strained the relaxed crystal, in PBE+D3."], "in_general": "The cell is strained slightly along each independent direction, its atoms are relaxed, and the elastic constants are read from the stresses, in the ground state's own method and magnetic order. The moduli are Hill's means for a dense polycrystal at 0 K. They say how a perfect crystal gives at first, and nothing of when it yields or breaks. Our DFT code, VASP or ABINIT gives the forces and stresses, and our own scripts fit the constants to them. Outside our DFT code they also relax the atoms, and they correct VASP's stress for its cutoff."}, "notes": ["Our DFT code strained the relaxed crystal, in PBE+D3."], "caution": "Some of these results are doubtful; see the notes after them.", "structure": {"origin_choice": 2, "cell": {"a": 10.699}, "sites": [["Cd", "8a", 0.125, 0.125, 0.125], ["Cr", "16d", 0.5, 0.5, 0.5], ["Se", "32e", 0.265, 0.265, 0.265]], "relaxed_in": "PBE+D3", "starting_structure": "a measured one from the Crystallography Open Database"}, "values": {"bulk_modulus_in_GPa": 75, "shear_modulus_in_GPa": 24, "Young's_modulus_in_GPa": 65}, "notes_on_the_results": {"notes": ["Elastic constants in GPa (atoms relaxed under strains of about 1%): C₁₁ = 94.8, C₁₂ = 65.0, C₄₄ = 33.1.", "A polycrystal, by Hill's mean: bulk modulus 74.9 GPa, shear modulus 24.0 GPa, Young's modulus 65.2 GPa, Poisson's ratio 0.35."], "on_the_method": {"caveats": ["D3's coefficients change steeply with this crystal's size, which may have given it a false cell, energy, modulus or magnetic order."]}}, "run_times": {"this_calculation": ["Our DFT code, PBE+D3 relaxation in a fixed cell for the elastic constants, 3 runs (14 atoms, 9×9×9 k-mesh, spin-polarised): from 11 s (1 step) to 4.0 min (4 steps) on 16 vCPUs, summing to 5.9 min."]}}